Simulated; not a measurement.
{"step": "HCOOH* → COOH* + H*", "face": "Ni(111)", "about": "Part of a network of reactions for the thermal atomic layer deposition of Ni on itself. The slab was cut from the crystal at rev-vdW-DF2's lattice (a = 3.497 Å), and is 6.1 Å thick, with its lowest 50% of atoms held. It's a magnet in rev-vdW-DF2, with up to 0.7 μB on an atom, and the learned potentials that proposed its structures take no spin. In rev-vdW-DF2's tests of this slab with Cl, CO and an adatom, a finer k-mesh than the energies' moved an energy of adsorption by up to 0.01 eV (0.8%), a wider cell (where the site was the same) by 0.007 eV (0.4%), and more held layers by 0.01 eV (0.6%), where the percentages are of those energies' mean size. r²SCAN+rVV10 makes the clean slab a stronger magnet than rev-vdW-DF2 does (0.81 μB an atom against 0.65), and can stand apart on it: counted from CH₄ and H₂, it puts a C atom 0.48 eV higher, against at most 0.13 on the pure metals without spin.", "method": "Plane-wave PAW DFT in our DFT code. rev-vdW-DF2 made the structures and vibrations, from starts that learned potentials proposed, and r²SCAN+rVV10, optB88-vdW and RPBE are single points on those structures. optB88-vdW is close kin to rev-vdW-DF2, so their agreement shows little, and RPBE has no dispersion, so it binds large fragments too weakly. A star marks what is adsorbed. Each fragment is alone in its cell on a clean face, where a film that grows is crowded and rough. Energies are electronic, with no zero-point energy unless they say so. The slab is Ni64, with its lowest 32 atoms held, in a cell of 0.85 nm² by 22.5 Å, with a dipole correction. Its k-mesh is 2×2 shifted for structures and 3×3 shifted for energies, which are extrapolated from a Gaussian smearing of 0.2 eV. Each energy had a search for lower electronic states. rev-vdW-DF2's also tested for a magnet, and the other methods have spin only where it found one. Wavenumbers are with the slab held still, so by the reduced mass the stretch of a bond to one of its atoms is too low, by up to about half where that atom is much the lighter. Reactants and products are each at their lowest found, and apart, from runs that aren't among those timed here. Free molecules and solids were relaxed in rev-vdW-DF2 too, in cells and meshes of their own, and each method has one cutoff for them and the slab. Atoms count as bonded within 1.22 times the sum of their covalent radii plus 0.1 Å, and hollows of different stacking aren't told apart.", "search": "The learned potential PET-MAD began 18 scans and 40 guesses with the bonds half made, and refined the lowest, which it also tried at 24 other places. Another learned potential climbed from 32 copies of the lowest tops. DFT tried 2 of the lowest paths, and a lower one may exist. Moves between sites and conformers are taken to be faster than the step. One calculator jumped between all these structures, which is the likely cause of any warning on its trajectory's energy.", "known_errors": ["Against 15 barriers of small molecules on Ru, Rh, Ir and NiAl, derived from measurements (three are those of functionals that match molecular beams, one of them RPBE), the mean absolute error was 0.41 eV (46% of the mean size) in rev-vdW-DF2, 0.50 (55%) in r²SCAN+rVV10, 0.35 (39%) in optB88-vdW and 0.16 (18%) in RPBE. On average rev-vdW-DF2 put the 7 from the gas 0.56 eV (77%) too low, the 5 splittings on the surface 0.29 eV (31%) too low and the 3 recombinations 0.28 eV (22%) too high. In rev-vdW-DF2, 29 differences between them of over 0.2 eV (0.87 on average) were 58% off, and 86% had the right sign. So rev-vdW-DF2 missed our pass mark (0.2 eV and 25%, with differences under 50% off and 85% right in sign). RPBE met it. Trends between faces are barely tested. No measured case had a halogen, a precursor or a large ligand, or was on Mo or a silicide.", "A random 162 steps were searched again on PET-MAD alone, about three times as hard and from another seed. In rev-vdW-DF2 its top was over 0.1 eV lower (about 14% of a typical barrier) in 24, and that much higher in 11. Only 10 of the lower ones were converged saddles that lead to the products, and those were at most 0.5 eV lower.", "As a test of the program alone, VASP made r²SCAN+rVV10 single points on the same structures for 1099 steps of smaller fragments without spin. Its barriers differed from our DFT code's by a mean 0.004 eV (0.6% of their mean size), and by at most 0.03."], "outcome": "The top is a saddle that was converged on DFT's forces, with a negative curvature along its mode. DFT relaxations from its two sides gave the structures before and after it. Those could stop at 0.05 eV/Å, so either may be a shelf and no true minimum.", "top_above_the_reactants_eV": {"rev-vdW-DF2": 0.52, "r²SCAN+rVV10": 0.44, "optB88-vdW": 0.59, "RPBE": 0.72, "range": "0.28 eV, 49% of their mean size (0.15 eV without RPBE)"}, "top_above_the_free_molecule_eV": {"rev-vdW-DF2": -0.15, "r²SCAN+rVV10": -0.4, "optB88-vdW": -0.12, "RPBE": 0.67, "range": "1.07 eV, 319% of their mean size (0.28 eV without RPBE)", "signs": "differ, but only by RPBE's"}, "reaction_energy_eV": {"rev-vdW-DF2": -0.4, "r²SCAN+rVV10": -0.5, "optB88-vdW": -0.33, "RPBE": -0.18, "range": "0.32 eV, 91% of their mean size (0.17 eV without RPBE)", "signs": "agree"}, "rates": {"about": "By transition-state theory, at kT/h over the highest in free energy of the top and the two sides, with no tunnelling, diffusion or count of equivalent paths. Where two fragments meet, a constant is per site, and is to be multiplied by both coverages. The adsorbate's atoms vibrate harmonically on a rigid slab, with imaginary modes and those under 50 cm⁻¹ raised to that, which understates the entropy of what is loosely bound.", "°C": [200, 300, 400], "forward": {"rev-vdW-DF2_zero_point_change_to_the_top_eV": -0.12, "rev-vdW-DF2_prefactor_over_the_top_at_300_°C_per_s": "1.9e+12", "log10_rate_constant_per_s": {"rev-vdW-DF2": [8.0, 8.8, 9.3], "r²SCAN+rVV10": [8.8, 9.4, 9.9], "optB88-vdW": [7.2, 8.1, 8.8], "RPBE": [5.8, 7.0, 7.8], "range": [3.0, 2.4, 2.1], "range_without_RPBE": [1.6, 1.3, 1.1]}}, "backward": {"rev-vdW-DF2_zero_point_change_to_the_top_eV": -0.02, "rev-vdW-DF2_prefactor_over_the_top_at_300_°C_per_s": "9.6e+12", "log10_rate_constant_per_s": {"rev-vdW-DF2": [3.3, 5.1, 6.3], "r²SCAN+rVV10": [3.1, 4.8, 6.1], "optB88-vdW": [3.2, 5.0, 6.2], "RPBE": [3.5, 5.2, 6.4], "range": [0.4, 0.4, 0.3], "range_without_RPBE": [0.2, 0.3, 0.2]}}, "from_the_gas": {"about": "Of an ideal gas that is trapped at every collision, and then either leaves or takes this step, on 15 sites a nm².", "collisions_per_site_and_s_at_10_Pa": [12000.0, 11000.0, 10000.0], "log10_chance_per_collision": {"rev-vdW-DF2": [-1.7, -2.0, -2.2], "r²SCAN+rVV10": [0.0, -0.2, -0.5], "optB88-vdW": [-2.0, -2.3, -2.4], "RPBE": [-10.4, -9.2, -8.3], "range": [10.4, 9.0, 7.8], "range_without_RPBE": [2.0, 2.1, 1.9]}}}, "in_rev-vdW-DF2": {"apart": {"HCOOH*": "O to 1 Ni", "H*": "H to 3 Ni", "COOH*": "O to 1 Ni; C to 1 Ni"}, "along_the_path": {"before": {"eV_against_the_top_on_the_structures_mesh": -0.27, "parting_C2–H3_Å": 1.1, "bonded": "O to 1 Ni"}, "top": {"eV_against_the_top_on_the_structures_mesh": 0.0, "parting_C2–H3_Å": 1.33, "bonded": "O to 1 Ni; C to 1 Ni; H to 1 Ni"}, "after": {"eV_against_the_top_on_the_structures_mesh": -0.85, "parting_C2–H3_Å": 2.75, "bonded": "O to 1 Ni; C to 2 Ni; H to 3 Ni"}}, "at_the_top": {"bonds_to_the_slab_Å": {"O1–Ni(s)": [2.01], "C2–Ni(s)": [1.92], "H3–Ni(s)": [1.58]}, "own_bonds_Å": {"O1–C2": 1.27, "C2–H3": 1.33, "C2–O4": 1.35, "O4–H5": 0.98}, "bader_charge_e": -0.32, "bader_charges_e": {"O1": -1.1, "C2": 1.25, "H3": 0.01, "O4": -1.06, "H5": 0.57}, "work_function_eV": {"clean": 5.33, "with_it": 4.71}, "d_band_centre_of_the_bonded_atoms_when_clean_eV": -1.46, "moment_of_the_cell_μB": {"clean": 41.45, "with_it": 40.91}, "largest_move_of_a_slab_atom_Å": 0.14, "wavenumbers_cm-1": "338i 58 87 150 229 302 537 597 781 844 1048 1257 1397 1641 3540", "structure_Å": "O1 0.00 0.00 2.02; C2 0.48 1.16 1.89; H3 1.76 1.28 1.53; O4 0.26 2.09 2.84; H5 -0.39 1.71 3.47; Ni(s) -0.13 -0.59 0.10; Ni(s) 1.10 1.63 0.13"}}, "notes": ["No barrier was sought between the gas and its adsorbed state."], "run_times": ["a search for a fragment's poses with the learned potential PET-MAD (69 atoms): 486 s on 16 vCPUs (AMD EPYC).", "a search for a step's saddles with the learned potential PET-MAD (69 atoms): 1,540 s on 16 vCPUs (Intel Xeon).", "rev-vdW-DF2 search for a saddle and its ends in our DFT code, with the learned potential PET-MAD choosing the steps (69 atoms): 1,146 s on 16 vCPUs (AMD EPYC).", "rev-vdW-DF2 relaxation of a slab in our DFT code (64 atoms): 78 s on 16 vCPUs (AMD EPYC).", "rev-vdW-DF2 single point on a slab in our DFT code, with a search for lower electronic states, 3 runs (64 to 69 atoms): 145 to 168 s each on 16 vCPUs (AMD EPYC, Intel Xeon).", "r²SCAN+rVV10 single point on a slab in our DFT code, with a search for lower electronic states, 2 runs (64 to 69 atoms): 550 to 657 s each on 16 vCPUs (AMD EPYC, Intel Xeon).", "optB88-vdW single point on a slab in our DFT code, with a search for lower electronic states, 2 runs (64 to 69 atoms): 158 to 221 s each on 16 vCPUs (AMD EPYC).", "RPBE single point on a slab in our DFT code, with a search for lower electronic states, 2 runs (64 to 69 atoms): 316 to 495 s each on 16 vCPUs (Intel Xeon).", "searches for saddles and their ends with a learned potential, and not DFT (69 atoms): 27 s on one shared H100.", "rev-vdW-DF2 force constants of an adsorbate by finite differences in our DFT code (69 atoms): 702 s on 16 vCPUs (AMD EPYC)."]}